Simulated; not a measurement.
{"material": "Pd₂Ga on ZnO(000-1)", "family": "contacts to zinc oxide and gallium oxide", "design": {"semiconductor": "ZnO", "face": "(000-1)", "contact": "Pd2Ga"}, "name": "Pd₂Ga on ZnO(000-1)", "semiconductor": "ZnO", "semiconductor_face": "(000-1)", "contact": "Pd2Ga", "contact_structure": "relaxed from COD 8102983", "contact_space_group": "Pnma", "spin": "none, so any magnetic order is left out", "terminating_element": null, "segregated_element": null, "method": "Periodic cells of alternating semiconductor and contact, each with two interfaces and its own orientation of the contact, which takes the strain. The learned potential PET-MAD chose each cell's endings and arrangement. Our DFT code then relaxed all but the semiconductor's middle in r²SCAN (PAW, 480 eV). A barrier joins r²SCAN's Fermi level to the bulk's HSE06 band edges through the electrostatic potential in that middle, with spin–orbit coupling in the valence edge. It is the named face's, and the interface energy is the mean of that face's and the opposite one's. The interface energy is against the bulk semiconductor and the strained contact, whose strain energy is the learned potential's, at the chemical potentials given, which are in the middle of any range that is left free, and against the pure element for any added atoms. That with no reservoir has each cell at the potentials that favour it least, of those that the two crystals allow. A relaxation has settled once its forces are under 0.12 eV/Å and the next step promises under 0.03 eV, or once they are under 0.35 eV/Å and two steps have gained under 0.03 eV.", "check_against_measurements": {"summary": "This method failed its comparison with measurements on such contacts. Against published electron barriers of 28 contacts on ZnO and β-Ga₂O₃, it was 0.57 eV off (root mean square), and 0.28 eV too low on average. The difference between two contacts was 0.75 eV off, which is worse than the 0.25 eV of predicting none, as it makes barriers vary with the metal far more than measured ones do. Compounds and interface energies are unchecked. That comparison came before the search was made to favour stoichiometric faces, and a rerun of most of its cases was still worse than predicting none. The calculated gaps of ZnO and β-Ga₂O₃ are only 2.50 and 4.19 eV, against a measured 3.35 (as quoted in Allen's thesis, University of Canterbury, 2008) and 4.88 (as quoted by Mock et al., Physical Review B 96, 245205, 2017), so hole barriers are probably too low. So these values are this method's, and aren't known to be a real contact's.", "properties": {}}, "notes": ["on this polar face the barrier is rough, as the potential's slope in the semiconductor's middle is followed in a straight line to the face", "every interface is clean and at 0 K; the search lets the outer 3 to 4 Å of each crystal mix, which for a reactive metal can take up most or all of the contact, as that may be only 11 Å thick", "the search is short and can miss the lowest arrangement, and the barriers have no image lowering or band bending", "the k-mesh is shifted to leave out the zone's centre, so states at a band's very edge aren't sampled; a negative barrier means that the Fermi level lies in the band, and its size is rough", "VASP supplied the band edges' small steps from the k-mesh to the true extrema, and the spin–orbit shift", "in choosing the cells, any more or less O than a stoichiometric face has was priced at whichever end of the semiconductor's range of chemical potentials favours it least", "the search could add or remove outer atoms, so the element that meets the contact needn't be the one that usually ends this face"], "caution": "Some of these results are doubtful; see the notes after them.", "electron_barrier_eV": 0.42, "hole_barrier_eV": 2.08, "hse06_band_gap_eV": 2.5, "interface_energy_J_per_m2": 1.34, "interface_energy_with_no_reservoir_J_per_m2": 1.46, "values_are": "means over the cells", "cells_without_a_result": 0, "barrier_standard_error_eV": 0.34, "barrier_standard_error_is": "from these cells' scatter", "chemical_potentials_against_the_elements_eV": {"Zn": -1.64, "O": -1.64, "Pd": -0.49, "Ga": -0.98}, "cells": [{"contact_face": "(100)", "contact_strains_percent": [5.7, -4.9], "area_angstrom2": 63.6, "formula": "Ga20O63Pd36Zn63", "electron_barrier_eV": 0.76, "hole_barrier_eV": 1.74, "interface_energy_J_per_m2": 1.35, "rough_electron_barrier_at_the_opposite_face_eV": 0.0, "k_mesh": [4, 4, 1], "largest_force_eV_per_angstrom": 0.103, "relaxation_settled": true, "thickest_mixed_layer_angstrom": 0.0, "contact_atoms": 56, "contact_atoms_over_3.6_angstrom_from_the_semiconductors": 37, "structure_from_the_learned_potential": {"lattice_angstrom": [[6.478, 5.61, 0.0], [-8.097, 2.805, 0.0], [-4.244, -1.634, 36.912]], "species": ["Pd", "Pd", "Ga", "Ga", "Pd", "Pd", "Pd", "Pd", "Pd", "Ga", "Pd", "Ga", "Ga", "Ga", "Pd", "Pd", "Zn", "Zn", "Zn", "Zn", "Zn", "Zn", "Zn", "O", "O", "O", "O", "O", "O", "O", "Zn", "Zn", "Zn", "Zn", "Zn", "Zn", "Zn", "O", "O", "O", "O", "O", "O", "O", "Zn", "Zn", "Zn", "Zn", "Zn", "Zn", "Zn", "O", "O", "O", "O", "O", "O", "O", "Zn", "Zn", "Zn", "Zn", "Zn", "Zn", "Zn", "O", "O", "O", "O", "O", "O", "O", "Zn", "Zn", "Zn", "Zn", "Zn", "Zn", "Zn", "O", "O", "O", "O", "O", "O", "O", "Zn", "Zn", "Zn", "Zn", "Zn", "Zn", "Zn", "O", "O", "O", "O", "O", "O", "O", "Zn", "Zn", "Zn", "Zn", "Zn", "Zn", "Zn", "O", "O", "O", "O", "O", "O", "O", "Zn", "Zn", "Zn", "Zn", "Zn", "Zn", "Zn", "O", "O", "O", "O", "O", "O", "O", "Zn", "Zn", "Zn", "O", "Zn", "Zn", "Zn", "Zn", "O", "O", "O", "O", "O", "O", "Ga", "Ga", "Pd", "Ga", "Pd", "Pd", "Ga", "Pd", "Pd", "Pd", "Pd", "Pd", "Pd", "Pd", "Ga", "Ga", "Ga", "Ga", "Pd", "Pd", "Pd", "Pd", "Pd", "Pd", "Pd", "Pd", "Ga", "Ga", "Ga", "Ga", "Pd", "Pd", "Pd", "Pd", "Pd", "Pd", "Pd", "Pd", "Ga", "Ga"], "cartesian_positions_angstrom": [[1.071, 3.282, -15.667], [4.328, 6.22, -15.585], [-5.396, 4.254, -15.478], [-2.192, 7.105, -15.519], [-0.551, 5.295, -14.464], [-3.963, 2.444, -14.426], [3.538, 3.77, -14.257], [0.38, 0.851, -14.259], [-1.381, 2.774, -13.522], [-2.94, 4.658, -13.402], [1.848, 5.635, -13.03], [0.286, 7.544, -13.247], [0.988, 3.322, -13.158], [4.329, 6.084, -13.067], [-2.147, 6.99, -12.892], [-5.361, 4.328, -12.829], [-3.278, 5.622, -10.832], [-1.594, 2.826, -10.9], [0.037, 5.626, -10.877], [3.191, 5.613, -10.713], [6.455, 5.605, -10.73], [-4.851, 2.825, -10.722], [1.66, 2.793, -10.683], [-3.208, 3.75, -10.153], [-1.636, 0.967, -10.129], [0.015, 3.767, -10.159], [-1.599, 6.503, -10.133], [1.596, 6.588, -10.07], [3.26, 3.756, -10.067], [-6.513, 3.721, -10.069], [-1.621, 0.952, -8.131], [-3.221, 3.746, -8.152], [-1.615, 6.534, -8.134], [-0.005, 3.757, -8.159], [1.61, 6.558, -8.081], [3.252, 3.746, -8.081], [-6.486, 3.738, -8.071], [1.609, 2.818, -7.526], [-4.842, 2.828, -7.512], [6.462, 5.6, -7.521], [-1.609, 2.816, -7.527], [3.242, 5.626, -7.511], [-0.003, 5.611, -7.509], [-3.229, 5.604, -7.514], [-4.852, 2.813, -5.519], [-3.236, 5.608, -5.524], [-1.617, 2.81, -5.536], [-0.003, 5.61, -5.521], [-0.005, -0.002, -5.526], [1.614, 2.811, -5.528], [3.242, 5.615, -5.519], [-6.48, 3.744, -4.92], [3.239, 3.742, -4.918], [-3.232, 3.742, -4.912], [-1.62, 6.548, -4.912], [-1.617, 0.943, -4.915], [-0.002, 3.742, -4.913], [1.619, 6.55, -4.916], [-6.478, 3.74, -2.929], [3.239, 3.74, -2.929], [-3.239, 3.74, -2.929], [-1.619, 6.545, -2.929], [-1.619, 0.935, -2.929], [0.0, 3.74, -2.929], [1.619, 6.545, -2.929], [-4.858, 2.805, -2.296], [-3.239, 5.61, -2.296], [-1.619, 2.805, -2.296], [0.0, 5.61, -2.296], [0.0, 0.0, -2.296], [1.619, 2.805, -2.296], [3.239, 5.61, -2.296], [-4.858, 2.805, -0.316], [-3.239, 5.61, -0.316], [-1.619, 2.805, -0.316], [0.0, 5.61, -0.316], [0.0, 0.0, -0.316], [1.619, 2.805, -0.316], [3.239, 5.61, -0.316], [-6.478, 3.74, 0.316], [3.239, 3.74, 0.316], [-3.239, 3.74, 0.316], [-1.619, 6.545, 0.316], [-1.619, 0.935, 0.316], [0.0, 3.74, 0.316], [1.619, 6.545, 0.316], [-6.478, 3.74, 2.296], [3.239, 3.74, 2.296], [-3.239, 3.74, 2.296], [-1.619, 6.545, 2.296], [-1.619, 0.935, 2.296], [0.0, 3.74, 2.296], [1.619, 6.545, 2.296], [-4.858, 2.805, 2.929], [-3.239, 5.61, 2.929], [-1.619, 2.805, 2.929], [0.0, 5.61, 2.929], [0.0, 0.0, 2.929], [1.619, 2.805, 2.929], [3.239, 5.61, 2.929], [-4.86, 2.8, 4.908], [-3.247, 5.602, 4.91], [-1.619, 2.801, 4.902], [0.005, 5.6, 4.912], [0.001, 0.004, 4.907], [1.616, 2.799, 4.899], [3.235, 5.605, 4.904], [-6.475, 3.743, 5.546], [3.228, 3.736, 5.54], [-3.236, 3.729, 5.537], [-1.621, 6.544, 5.504], [-1.625, 0.933, 5.534], [0.001, 3.726, 5.547], [1.623, 6.544, 5.54], [3.21, 3.732, 7.512], [-1.637, 0.931, 7.505], [-6.47, 3.753, 7.521], [0.004, 3.704, 7.522], [-3.22, 3.709, 7.513], [1.63, 6.548, 7.521], [-1.622, 6.547, 7.473], [-3.252, 5.6, 8.063], [-0.001, 5.59, 8.066], [-0.002, 0.01, 8.096], [-4.861, 2.814, 8.15], [3.239, 5.591, 8.164], [-1.605, 2.784, 8.194], [1.619, 2.799, 8.244], [-3.163, 5.566, 10.016], [-0.044, 5.668, 10.024], [6.375, 5.56, 10.055], [-1.635, 6.54, 10.622], [-4.842, 2.814, 10.131], [3.245, 5.607, 10.147], [-1.61, 2.75, 10.188], [1.615, 2.803, 10.221], [1.604, 6.535, 10.599], [-3.228, 3.737, 10.673], [-1.635, 0.899, 10.805], [-6.542, 3.698, 10.787], [0.004, 3.796, 10.814], [3.298, 3.697, 10.803], [3.849, 3.578, 12.63], [-6.84, 3.258, 12.625], [0.949, 6.693, 12.692], [-0.076, 4.33, 12.679], [-2.639, 4.311, 12.761], [5.233, 5.656, 13.027], [-3.084, 1.79, 13.178], [1.669, 2.764, 13.624], [-1.393, 6.344, 14.079], [-4.762, 3.426, 14.141], [-0.916, 2.488, 14.322], [2.568, 5.248, 14.316], [-4.027, 5.936, 15.209], [-7.272, 3.251, 15.259], [0.826, 6.929, 15.29], [-2.342, 4.209, 15.352], [1.66, 2.743, 16.111], [4.888, 5.532, 15.568], [0.089, 4.64, 15.978], [-3.197, 1.839, 15.963], [-4.927, 3.751, 16.904], [-1.762, 6.645, 16.865], [2.808, 4.838, 17.095], [-0.603, 1.961, 17.116], [-2.291, 4.014, 17.898], [0.95, 6.77, 17.911], [-3.892, 5.876, 18.207], [-7.152, 3.029, 18.142], [0.134, 4.444, 18.531], [-3.084, 1.656, 18.509], [1.753, 2.557, 18.786], [5.016, 5.428, 18.892], [-4.582, 3.401, 19.613], [-1.41, 6.169, 19.621], [2.368, 5.083, 19.806], [-0.873, 2.415, 19.847], [-4.025, 5.927, 20.812], [-7.26, 3.175, 20.822], [-2.386, 4.065, 21.133], [0.848, 6.919, 20.704]]}, "structure_relaxed_in_r2scan": {"lattice_angstrom": [[6.478, 5.61, 0.0], [-8.097, 2.805, 0.0], [-4.191, -1.612, 36.901]], "species": ["Pd", "Pd", "Ga", "Ga", "Pd", "Pd", "Pd", "Pd", "Pd", "Ga", "Pd", "Ga", "Ga", "Ga", "Pd", "Pd", "Zn", "Zn", "Zn", "Zn", "Zn", "Zn", "Zn", "O", "O", "O", "O", "O", "O", "O", "Zn", "Zn", "Zn", "Zn", "Zn", "Zn", "Zn", "O", "O", "O", "O", "O", "O", "O", "Zn", "Zn", "Zn", "Zn", "Zn", "Zn", "Zn", "O", "O", "O", "O", "O", "O", "O", "Zn", "Zn", "Zn", "Zn", "Zn", "Zn", "Zn", "O", "O", "O", "O", "O", "O", "O", "Zn", "Zn", "Zn", "Zn", "Zn", "Zn", "Zn", "O", "O", "O", "O", "O", "O", "O", "Zn", "Zn", "Zn", "Zn", "Zn", "Zn", "Zn", "O", "O", "O", "O", "O", "O", "O", "Zn", "Zn", "Zn", "Zn", "Zn", "Zn", "Zn", "O", "O", "O", "O", "O", "O", "O", "Zn", "Zn", "Zn", "Zn", "Zn", "Zn", "Zn", "O", "O", "O", "O", "O", "O", "O", "Zn", "Zn", "Zn", "O", "Zn", "Zn", "Zn", "Zn", "O", "O", "O", "O", "O", "O", "Ga", "Ga", "Pd", "Ga", "Pd", "Pd", "Ga", "Pd", "Pd", "Pd", "Pd", "Pd", "Pd", "Pd", "Ga", "Ga", "Ga", "Ga", "Pd", "Pd", "Pd", "Pd", "Pd", "Pd", "Pd", "Pd", "Ga", "Ga", "Ga", "Ga", "Pd", "Pd", "Pd", "Pd", "Pd", "Pd", "Pd", "Pd", "Ga", "Ga"], "cartesian_positions_angstrom": [[1.042, 3.271, -15.619], [4.283, 6.204, -15.554], [-5.389, 4.273, -15.521], [-2.189, 7.128, -15.541], [-0.553, 5.306, -14.419], [-3.97, 2.465, -14.387], [3.533, 3.753, -14.203], [0.362, 0.844, -14.183], [-1.385, 2.795, -13.482], [-2.952, 4.658, -13.403], [1.861, 5.642, -13.033], [0.284, 7.535, -13.238], [0.996, 3.326, -13.151], [4.35, 6.092, -13.073], [-2.148, 6.981, -12.877], [-5.367, 4.312, -12.817], [-3.261, 5.626, -10.831], [-1.599, 2.818, -10.912], [0.064, 5.622, -10.93], [3.176, 5.602, -10.741], [6.461, 5.584, -10.759], [-4.864, 2.825, -10.737], [1.665, 2.76, -10.703], [-3.214, 3.745, -10.162], [-1.638, 0.949, -10.148], [0.024, 3.757, -10.181], [-1.576, 6.48, -10.133], [1.606, 6.593, -10.065], [3.26, 3.744, -10.072], [-6.527, 3.705, -10.048], [-1.621, 0.946, -8.16], [-3.222, 3.742, -8.173], [-1.609, 6.527, -8.155], [-0.002, 3.757, -8.192], [1.61, 6.555, -8.098], [3.252, 3.743, -8.096], [-6.488, 3.733, -8.076], [1.608, 2.818, -7.516], [-4.84, 2.825, -7.5], [6.456, 5.592, -7.512], [-1.606, 2.812, -7.532], [3.245, 5.622, -7.504], [0.001, 5.603, -7.5], [-3.226, 5.599, -7.51], [-4.85, 2.812, -5.522], [-3.234, 5.606, -5.533], [-1.615, 2.808, -5.551], [-0.002, 5.607, -5.527], [-0.008, -0.003, -5.532], [1.614, 2.812, -5.534], [3.243, 5.615, -5.526], [-6.48, 3.742, -4.913], [3.24, 3.74, -4.911], [-3.229, 3.74, -4.905], [-1.62, 6.546, -4.904], [-1.618, 0.943, -4.907], [-0.002, 3.74, -4.904], [1.619, 6.547, -4.908], [-6.478, 3.74, -2.929], [3.239, 3.74, -2.929], [-3.239, 3.74, -2.929], [-1.619, 6.545, -2.929], [-1.619, 0.935, -2.929], [0.0, 3.74, -2.929], [1.619, 6.545, -2.929], [-4.858, 2.805, -2.296], [-3.239, 5.61, -2.296], [-1.619, 2.805, -2.296], [0.0, 5.61, -2.296], [0.0, 0.0, -2.296], [1.619, 2.805, -2.296], [3.239, 5.61, -2.296], [-4.858, 2.805, -0.316], [-3.239, 5.61, -0.316], [-1.619, 2.805, -0.316], [0.0, 5.61, -0.316], [0.0, 0.0, -0.316], [1.619, 2.805, -0.316], [3.239, 5.61, -0.316], [-6.478, 3.74, 0.316], [3.239, 3.74, 0.316], [-3.239, 3.74, 0.316], [-1.619, 6.545, 0.316], [-1.619, 0.935, 0.316], [0.0, 3.74, 0.316], [1.619, 6.545, 0.316], [-6.478, 3.74, 2.296], [3.239, 3.74, 2.296], [-3.239, 3.74, 2.296], [-1.619, 6.545, 2.296], [-1.619, 0.935, 2.296], [0.0, 3.74, 2.296], [1.619, 6.545, 2.296], [-4.858, 2.805, 2.929], [-3.239, 5.61, 2.929], [-1.619, 2.805, 2.929], [0.0, 5.61, 2.929], [0.0, 0.0, 2.929], [1.619, 2.805, 2.929], [3.239, 5.61, 2.929], [-4.859, 2.802, 4.915], [-3.247, 5.603, 4.92], [-1.619, 2.802, 4.907], [0.004, 5.601, 4.922], [0.002, 0.005, 4.916], [1.616, 2.801, 4.902], [3.235, 5.606, 4.912], [-6.474, 3.746, 5.538], [3.225, 3.737, 5.532], [-3.235, 3.729, 5.53], [-1.621, 6.544, 5.499], [-1.626, 0.934, 5.527], [0.001, 3.724, 5.539], [1.622, 6.545, 5.532], [3.205, 3.732, 7.516], [-1.638, 0.938, 7.511], [-6.47, 3.76, 7.524], [0.004, 3.7, 7.524], [-3.221, 3.709, 7.52], [1.63, 6.55, 7.526], [-1.623, 6.549, 7.484], [-3.255, 5.601, 8.046], [-0.001, 5.586, 8.043], [-0.001, 0.013, 8.076], [-4.864, 2.816, 8.137], [3.24, 5.591, 8.145], [-1.607, 2.789, 8.188], [1.616, 2.801, 8.247], [-3.167, 5.569, 10.01], [-0.032, 5.655, 10.013], [6.376, 5.564, 10.049], [-1.626, 6.538, 10.551], [-4.849, 2.816, 10.132], [3.246, 5.617, 10.141], [-1.612, 2.752, 10.201], [1.605, 2.806, 10.241], [1.605, 6.536, 10.58], [-3.234, 3.742, 10.668], [-1.633, 0.899, 10.782], [-6.547, 3.695, 10.781], [-0.004, 3.804, 10.822], [3.302, 3.7, 10.777], [3.774, 3.604, 12.616], [-6.863, 3.293, 12.624], [0.935, 6.722, 12.702], [-0.106, 4.331, 12.698], [-2.678, 4.315, 12.773], [5.196, 5.637, 13.083], [-3.112, 1.787, 13.208], [1.635, 2.765, 13.624], [-1.38, 6.297, 14.086], [-4.778, 3.414, 14.17], [-0.969, 2.507, 14.328], [2.523, 5.258, 14.334], [-4.041, 5.954, 15.104], [-7.321, 3.262, 15.167], [0.792, 6.941, 15.326], [-2.384, 4.219, 15.405], [1.669, 2.737, 16.114], [4.865, 5.521, 15.636], [0.078, 4.619, 15.989], [-3.219, 1.825, 15.982], [-4.929, 3.783, 16.915], [-1.774, 6.658, 16.872], [2.84, 4.79, 17.119], [-0.573, 1.931, 17.113], [-2.261, 4.001, 17.926], [0.961, 6.763, 17.9], [-3.866, 5.852, 18.26], [-7.127, 3.018, 18.178], [0.157, 4.441, 18.529], [-3.078, 1.643, 18.51], [1.765, 2.552, 18.792], [5.038, 5.426, 18.861], [-4.537, 3.402, 19.64], [-1.365, 6.188, 19.638], [2.395, 5.093, 19.843], [-0.842, 2.402, 19.874], [-3.96, 5.962, 20.844], [-7.182, 3.201, 20.848], [-2.359, 4.07, 21.074], [0.878, 6.911, 20.726]]}}, {"contact_face": "(001)", "contact_strains_percent": [6.5, 1.2], "area_angstrom2": 72.7, "formula": "Ga30O72Pd60Zn72", "electron_barrier_eV": 0.08, "hole_barrier_eV": 2.42, "interface_energy_J_per_m2": 1.33, "rough_electron_barrier_at_the_opposite_face_eV": 0.3, "k_mesh": [6, 2, 1], "largest_force_eV_per_angstrom": 0.096, "relaxation_settled": true, "thickest_mixed_layer_angstrom": 0.0, "contact_atoms": 90, "contact_atoms_over_3.6_angstrom_from_the_semiconductors": 67, "structure_from_the_learned_potential": {"lattice_angstrom": [[4.858, 2.805, 0.0], [-6.478, 11.219, 0.0], [0.605, -3.997, 42.708]], "species": ["Ga", "Ga", "Ga", "Pd", "Pd", "Pd", "Pd", "Pd", "Pd", "Ga", "Ga", "Ga", "Pd", "Pd", "Pd", "Pd", "Pd", "Pd", "Zn", "Zn", "Zn", "Zn", "Zn", "Zn", "Zn", "Zn", "O", "O", "O", "O", "O", "O", "O", "O", "Zn", "Zn", "Zn", "Zn", "Zn", "Zn", "Zn", "Zn", "O", "O", "O", "O", "O", "O", "O", "O", "Zn", "Zn", "Zn", "Zn", "Zn", "Zn", "Zn", "Zn", "O", "O", "O", "O", "O", "O", "O", "O", "Zn", "Zn", "Zn", "Zn", "Zn", "Zn", "Zn", "Zn", "O", "O", "O", "O", "O", "O", "O", "O", "Zn", "Zn", "Zn", "Zn", "Zn", "Zn", "Zn", "Zn", "O", "O", "O", "O", "O", "O", "O", "O", "Zn", "Zn", "Zn", "Zn", "Zn", "Zn", "Zn", "Zn", "O", "O", "O", "O", "O", "O", "O", "O", "Zn", "Zn", "Zn", "Zn", "Zn", "Zn", "Zn", "Zn", "O", "O", "O", "O", "O", "O", "O", "O", "Zn", "Zn", "Zn", "Zn", "Zn", "Zn", "Zn", "Zn", "O", "O", "O", "O", "O", "O", "O", "O", "Zn", "Zn", "Zn", "Zn", "Zn", "Zn", "Zn", "Zn", "O", "O", "O", "O", "O", "O", "O", "O", "Ga", "Ga", "Ga", "Pd", "Pd", "Pd", "Pd", "Pd", "Pd", "Ga", "Ga", "Ga", "Pd", "Pd", "Pd", "Pd", "Pd", "Pd", "Ga", "Ga", "Ga", "Pd", "Pd", "Pd", "Pd", "Pd", "Pd", "Ga", "Ga", "Ga", "Pd", "Pd", "Pd", "Pd", "Pd", "Pd", "Ga", "Ga", "Ga", "Pd", "Pd", "Pd", "Pd", "Pd", "Pd", "Ga", "Ga", "Ga", "Pd", "Pd", "Pd", "Pd", "Pd", "Pd", "Ga", "Ga", "Ga", "Pd", "Pd", "Pd", "Pd", "Pd", "Pd", "Ga", "Ga", "Ga", "Pd", "Pd", "Pd", "Pd", "Pd", "Pd"], "cartesian_positions_angstrom": [[-2.735, 10.832, -15.243], [1.567, 3.385, -15.248], [-0.604, 7.098, -15.207], [-0.673, 2.089, -15.146], [-4.978, 9.542, -15.144], [-2.818, 5.818, -15.094], [-4.299, 12.445, -13.986], [0.013, 4.917, -13.874], [-2.178, 8.72, -13.864], [-1.717, 13.933, -13.658], [2.603, 6.452, -13.573], [0.442, 10.199, -13.572], [-1.816, 11.401, -12.982], [2.515, 3.896, -12.985], [0.357, 7.652, -12.96], [-4.321, 10.056, -12.631], [0.093, 2.394, -12.63], [-2.05, 6.257, -12.625], [-1.625, 8.422, -11.014], [0.001, 5.615, -10.99], [0.093, 0.067, -10.851], [3.241, 5.594, -10.736], [-0.027, 11.233, -10.722], [-3.179, 11.26, -10.677], [1.677, 2.853, -10.666], [1.535, 8.375, -10.58], [-1.628, 6.554, -10.144], [-3.199, 9.326, -10.142], [-0.007, 3.801, -10.135], [-0.081, 9.369, -10.13], [1.599, 6.479, -10.127], [-1.598, 12.246, -10.074], [3.32, 3.733, -10.068], [-4.806, 12.192, -10.082], [-1.614, 6.554, -8.152], [-3.223, 9.342, -8.143], [-0.004, 3.766, -8.137], [-0.036, 9.355, -8.125], [1.605, 6.52, -8.124], [-1.609, 12.184, -8.083], [-4.848, 12.165, -8.091], [3.266, 3.745, -8.079], [1.608, 8.415, -7.563], [-4.848, 8.419, -7.522], [-3.223, 11.214, -7.519], [1.618, 2.829, -7.517], [-1.614, 2.822, -7.515], [-0.016, 5.621, -7.506], [-1.625, 8.405, -7.505], [-6.457, 11.237, -7.471], [0.006, 11.217, -5.528], [-3.233, 11.216, -5.527], [1.616, 8.416, -5.556], [-1.621, 8.411, -5.519], [3.238, 5.621, -5.524], [-0.007, 5.615, -5.52], [0.007, 0.006, -5.49], [1.618, 2.815, -5.526], [-1.614, 12.152, -4.913], [1.633, 0.946, -4.911], [0.002, 9.348, -4.918], [-3.238, 9.351, -4.911], [1.616, 6.553, -4.918], [-1.631, 6.542, -4.914], [3.238, 3.75, -4.912], [0.0, 3.746, -4.911], [-1.619, 12.154, -2.929], [1.619, 0.935, -2.929], [0.0, 9.35, -2.929], [-3.239, 9.35, -2.929], [1.619, 6.545, -2.929], [-1.619, 6.545, -2.929], [3.239, 3.74, -2.929], [0.0, 3.74, -2.929], [0.0, 11.219, -2.296], [-3.239, 11.219, -2.296], [1.619, 8.415, -2.296], [-1.619, 8.415, -2.296], [3.239, 5.61, -2.296], [0.0, 5.61, -2.296], [0.0, 0.0, -2.296], [1.619, 2.805, -2.296], [0.0, 11.219, -0.316], [-3.239, 11.219, -0.316], [1.619, 8.415, -0.316], [-1.619, 8.415, -0.316], [3.239, 5.61, -0.316], [0.0, 5.61, -0.316], [0.0, 0.0, -0.316], [1.619, 2.805, -0.316], [-1.619, 12.154, 0.316], [1.619, 0.935, 0.316], [0.0, 9.35, 0.316], [-3.239, 9.35, 0.316], [1.619, 6.545, 0.316], [-1.619, 6.545, 0.316], [3.239, 3.74, 0.316], [0.0, 3.74, 0.316], [-1.619, 12.154, 2.296], [1.619, 0.935, 2.296], [0.0, 9.35, 2.296], [-3.239, 9.35, 2.296], [1.619, 6.545, 2.296], [-1.619, 6.545, 2.296], [3.239, 3.74, 2.296], [0.0, 3.74, 2.296], [0.0, 11.219, 2.929], [-3.239, 11.219, 2.929], [1.619, 8.415, 2.929], [-1.619, 8.415, 2.929], [3.239, 5.61, 2.929], [0.0, 5.61, 2.929], [0.0, 0.0, 2.929], [1.619, 2.805, 2.929], [0.0, 11.2, 4.895], [-3.234, 11.218, 4.906], [1.62, 8.408, 4.916], [-1.608, 8.396, 4.9], [3.237, 5.608, 4.916], [-0.009, 5.6, 4.908], [-0.013, 0.004, 4.895], [1.613, 2.818, 4.9], [-1.606, 12.159, 5.513], [1.613, 0.941, 5.502], [-0.004, 9.34, 5.555], [-3.234, 9.336, 5.501], [1.609, 6.535, 5.544], [-1.619, 6.539, 5.565], [3.231, 3.736, 5.556], [-0.001, 3.737, 5.566], [-3.237, 9.307, 7.456], [1.59, 0.946, 7.457], [-1.551, 12.186, 7.476], [-1.621, 6.539, 7.545], [0.002, 3.728, 7.545], [-0.017, 9.336, 7.532], [3.225, 3.719, 7.532], [1.586, 6.517, 7.518], [-3.221, 11.223, 7.964], [1.612, 8.397, 8.127], [3.226, 5.601, 8.128], [-4.836, 8.406, 8.159], [0.01, 0.013, 8.159], [-0.026, 5.587, 8.222], [-1.646, 8.417, 8.204], [1.614, 2.769, 8.207], [-3.111, 11.281, 9.855], [1.573, 8.323, 10.088], [3.146, 5.598, 10.089], [-4.807, 8.383, 10.155], [0.007, 0.043, 10.155], [-1.679, 8.539, 10.178], [1.707, 2.672, 10.181], [-0.002, 5.595, 10.211], [-1.58, 12.167, 10.593], [1.59, 6.517, 10.749], [0.006, 9.327, 10.693], [3.232, 3.739, 10.695], [-1.683, 6.602, 10.77], [0.026, 3.638, 10.772], [-3.319, 9.537, 10.834], [-4.727, 11.971, 10.836], [-4.164, 10.673, 12.264], [-2.091, 6.754, 12.602], [-0.049, 3.21, 12.605], [0.458, 8.498, 12.755], [2.738, 4.544, 12.756], [-1.519, 12.198, 12.765], [0.611, 0.978, 13.69], [-3.7, 8.442, 13.69], [-1.695, 4.625, 13.845], [0.968, 6.158, 13.853], [-1.145, 9.982, 13.931], [3.224, 2.413, 13.932], [-3.391, 11.121, 14.638], [-1.173, 7.387, 14.787], [0.962, 3.688, 14.789], [-0.937, 12.541, 15.365], [3.4, 5.032, 15.383], [1.207, 8.83, 15.379], [0.761, 1.047, 16.171], [-1.351, 4.817, 16.28], [-3.563, 8.537, 16.17], [2.983, 2.32, 16.422], [0.882, 6.106, 16.414], [-1.349, 9.822, 16.418], [0.258, 3.233, 17.481], [-1.922, 7.004, 17.477], [-4.058, 10.739, 17.432], [2.487, 4.532, 17.695], [0.318, 8.285, 17.686], [-1.828, 12.025, 17.689], [-0.123, 0.532, 18.508], [-2.29, 4.275, 18.554], [-4.453, 8.026, 18.503], [2.303, 1.935, 19.136], [0.14, 5.678, 19.127], [-2.026, 9.425, 19.126], [0.059, 3.137, 19.966], [-2.103, 6.874, 19.961], [-4.267, 10.618, 19.929], [2.68, 4.643, 20.18], [0.514, 8.39, 20.168], [-1.641, 12.131, 20.17], [0.546, 0.926, 21.225], [-1.601, 4.668, 21.242], [-3.772, 8.41, 21.216], [3.174, 2.441, 21.467], [1.019, 6.183, 21.461], [-1.145, 9.926, 21.447], [0.929, 3.636, 22.296], [-1.225, 7.382, 22.283], [-3.392, 11.12, 22.269], [3.358, 5.041, 22.882], [1.208, 8.786, 22.858], [-0.958, 12.529, 22.859], [0.728, 1.037, 23.719], [-1.425, 4.766, 23.733], [-3.577, 8.518, 23.704], [2.96, 2.322, 23.955], [0.809, 6.055, 23.953], [-1.35, 9.802, 23.928], [0.234, 3.237, 25.012], [-1.921, 6.976, 24.99], [-4.085, 10.724, 24.983], [2.472, 4.528, 25.179], [0.316, 8.27, 25.138], [-1.843, 12.01, 25.138], [-0.131, 0.538, 26.063], [-2.286, 4.27, 26.072], [-4.449, 8.014, 26.027], [2.277, 1.942, 26.692], [0.133, 5.654, 26.692], [-2.018, 9.418, 26.652]]}, "structure_relaxed_in_r2scan": {"lattice_angstrom": [[4.858, 2.805, 0.0], [-6.478, 11.219, 0.0], [0.646, -3.971, 42.656]], "species": ["Ga", "Ga", "Ga", "Pd", "Pd", "Pd", "Pd", "Pd", "Pd", "Ga", "Ga", "Ga", "Pd", "Pd", "Pd", "Pd", "Pd", "Pd", "Zn", "Zn", "Zn", "Zn", "Zn", "Zn", "Zn", "Zn", "O", "O", "O", "O", "O", "O", "O", "O", "Zn", "Zn", "Zn", "Zn", "Zn", "Zn", "Zn", "Zn", "O", "O", "O", "O", "O", "O", "O", "O", "Zn", "Zn", "Zn", "Zn", "Zn", "Zn", "Zn", "Zn", "O", "O", "O", "O", "O", "O", "O", "O", "Zn", "Zn", "Zn", "Zn", "Zn", "Zn", "Zn", "Zn", "O", "O", "O", "O", "O", "O", "O", "O", "Zn", "Zn", "Zn", "Zn", "Zn", "Zn", "Zn", "Zn", "O", "O", "O", "O", "O", "O", "O", "O", "Zn", "Zn", "Zn", "Zn", "Zn", "Zn", "Zn", "Zn", "O", "O", "O", "O", "O", "O", "O", "O", "Zn", "Zn", "Zn", "Zn", "Zn", "Zn", "Zn", "Zn", "O", "O", "O", "O", "O", "O", "O", "O", "Zn", "Zn", "Zn", "Zn", "Zn", "Zn", "Zn", "Zn", "O", "O", "O", "O", "O", "O", "O", "O", "Zn", "Zn", "Zn", "Zn", "Zn", "Zn", "Zn", "Zn", "O", "O", "O", "O", "O", "O", "O", "O", "Ga", "Ga", "Ga", "Pd", "Pd", "Pd", "Pd", "Pd", "Pd", "Ga", "Ga", "Ga", "Pd", "Pd", "Pd", "Pd", "Pd", "Pd", "Ga", "Ga", "Ga", "Pd", "Pd", "Pd", "Pd", "Pd", "Pd", "Ga", "Ga", "Ga", "Pd", "Pd", "Pd", "Pd", "Pd", "Pd", "Ga", "Ga", "Ga", "Pd", "Pd", "Pd", "Pd", "Pd", "Pd", "Ga", "Ga", "Ga", "Pd", "Pd", "Pd", "Pd", "Pd", "Pd", "Ga", "Ga", "Ga", "Pd", "Pd", "Pd", "Pd", "Pd", "Pd", "Ga", "Ga", "Ga", "Pd", "Pd", "Pd", "Pd", "Pd", "Pd"], "cartesian_positions_angstrom": [[-2.84, 10.792, -15.191], [1.479, 3.326, -15.188], [-0.748, 7.009, -15.157], [-0.752, 2.039, -15.15], [-5.076, 9.5, -15.162], [-2.985, 5.728, -15.158], [-4.161, 12.528, -13.853], [0.092, 4.958, -13.75], [-2.097, 8.778, -13.758], [-1.669, 13.964, -13.698], [2.629, 6.487, -13.644], [0.481, 10.21, -13.647], [-1.752, 11.405, -12.968], [2.546, 3.953, -12.964], [0.355, 7.652, -12.959], [-4.287, 10.072, -12.705], [0.126, 2.408, -12.685], [-2.07, 6.26, -12.757], [-1.612, 8.411, -11.029], [-0.004, 5.624, -11.02], [0.076, 0.062, -10.839], [3.27, 5.59, -10.753], [-0.008, 11.265, -10.744], [-3.198, 11.248, -10.737], [1.659, 2.838, -10.717], [1.588, 8.401, -10.624], [-1.603, 6.563, -10.13], [-3.181, 9.32, -10.13], [-0.005, 3.812, -10.126], [-0.048, 9.384, -10.161], [1.622, 6.493, -10.158], [-1.615, 12.233, -10.09], [3.297, 3.721, -10.076], [-4.818, 12.18, -10.078], [-1.606, 6.559, -8.162], [-3.217, 9.337, -8.154], [-0.007, 3.773, -8.15], [-0.029, 9.355, -8.164], [1.605, 6.525, -8.162], [-1.617, 12.176, -8.106], [-4.853, 12.161, -8.102], [3.253, 3.742, -8.095], [1.61, 8.415, -7.564], [-4.852, 8.417, -7.526], [-3.229, 11.211, -7.513], [1.611, 2.824, -7.512], [-1.62, 2.819, -7.52], [-0.005, 5.625, -7.498], [-1.614, 8.412, -7.498], [-6.468, 11.229, -7.476], [0.008, 11.216, -5.541], [-3.232, 11.216, -5.53], [1.618, 8.417, -5.57], [-1.616, 8.414, -5.523], [3.237, 5.624, -5.536], [-0.002, 5.619, -5.523], [0.006, 0.005, -5.5], [1.617, 2.816, -5.529], [-1.612, 12.152, -4.907], [1.632, 0.944, -4.906], [0.007, 9.35, -4.911], [-3.238, 9.35, -4.906], [1.619, 6.557, -4.911], [-1.63, 6.542, -4.908], [3.238, 3.752, -4.907], [-0.001, 3.746, -4.905], [-1.619, 12.154, -2.929], [1.619, 0.935, -2.929], [0.0, 9.35, -2.929], [-3.239, 9.35, -2.929], [1.619, 6.545, -2.929], [-1.619, 6.545, -2.929], [3.239, 3.74, -2.929], [0.0, 3.74, -2.929], [0.0, 11.219, -2.296], [-3.239, 11.219, -2.296], [1.619, 8.415, -2.296], [-1.619, 8.415, -2.296], [3.239, 5.61, -2.296], [0.0, 5.61, -2.296], [0.0, 0.0, -2.296], [1.619, 2.805, -2.296], [0.0, 11.219, -0.316], [-3.239, 11.219, -0.316], [1.619, 8.415, -0.316], [-1.619, 8.415, -0.316], [3.239, 5.61, -0.316], [0.0, 5.61, -0.316], [0.0, 0.0, -0.316], [1.619, 2.805, -0.316], [-1.619, 12.154, 0.316], [1.619, 0.935, 0.316], [0.0, 9.35, 0.316], [-3.239, 9.35, 0.316], [1.619, 6.545, 0.316], [-1.619, 6.545, 0.316], [3.239, 3.74, 0.316], [0.0, 3.74, 0.316], [-1.619, 12.154, 2.296], [1.619, 0.935, 2.296], [0.0, 9.35, 2.296], [-3.239, 9.35, 2.296], [1.619, 6.545, 2.296], [-1.619, 6.545, 2.296], [3.239, 3.74, 2.296], [0.0, 3.74, 2.296], [0.0, 11.219, 2.929], [-3.239, 11.219, 2.929], [1.619, 8.415, 2.929], [-1.619, 8.415, 2.929], [3.239, 5.61, 2.929], [0.0, 5.61, 2.929], [0.0, 0.0, 2.929], [1.619, 2.805, 2.929], [0.0, 11.2, 4.892], [-3.234, 11.22, 4.905], [1.619, 8.408, 4.916], [-1.608, 8.398, 4.896], [3.234, 5.61, 4.916], [-0.008, 5.604, 4.906], [-0.015, 0.007, 4.892], [1.613, 2.82, 4.896], [-1.604, 12.161, 5.511], [1.611, 0.943, 5.497], [-0.005, 9.34, 5.555], [-3.234, 9.335, 5.497], [1.608, 6.536, 5.55], [-1.62, 6.541, 5.562], [3.23, 3.737, 5.555], [-0.002, 3.739, 5.561], [-3.242, 9.307, 7.452], [1.584, 0.948, 7.452], [-1.557, 12.187, 7.475], [-1.627, 6.545, 7.541], [-0.001, 3.729, 7.541], [-0.025, 9.338, 7.535], [3.219, 3.719, 7.535], [1.58, 6.519, 7.53], [-3.228, 11.222, 7.952], [1.607, 8.403, 8.121], [3.225, 5.601, 8.12], [-4.841, 8.407, 8.154], [0.005, 0.012, 8.152], [-0.038, 5.585, 8.218], [-1.655, 8.419, 8.206], [1.609, 2.767, 8.204], [-3.128, 11.278, 9.846], [1.572, 8.34, 10.085], [3.153, 5.599, 10.084], [-4.814, 8.39, 10.154], [0.004, 0.045, 10.153], [-1.692, 8.546, 10.187], [1.7, 2.671, 10.185], [-0.015, 5.597, 10.212], [-1.597, 12.163, 10.591], [1.585, 6.521, 10.701], [-0.004, 9.332, 10.699], [3.225, 3.739, 10.697], [-1.694, 6.613, 10.788], [0.025, 3.635, 10.785], [-3.334, 9.546, 10.836], [-4.732, 11.968, 10.832], [-4.173, 10.68, 12.289], [-2.089, 6.749, 12.633], [-0.05, 3.221, 12.629], [0.474, 8.486, 12.769], [2.729, 4.576, 12.769], [-1.506, 12.216, 12.766], [0.641, 0.996, 13.739], [-3.67, 8.467, 13.737], [-1.69, 4.626, 13.881], [0.962, 6.158, 13.866], [-1.122, 9.993, 13.942], [3.239, 2.443, 13.948], [-3.348, 11.153, 14.64], [-1.152, 7.402, 14.796], [0.978, 3.704, 14.798], [-0.89, 12.57, 15.36], [3.442, 5.041, 15.394], [1.239, 8.87, 15.39], [0.773, 1.046, 16.234], [-1.332, 4.83, 16.334], [-3.556, 8.557, 16.232], [2.993, 2.316, 16.416], [0.898, 6.121, 16.396], [-1.346, 9.844, 16.41], [0.261, 3.229, 17.515], [-1.92, 7.015, 17.513], [-4.048, 10.749, 17.48], [2.477, 4.527, 17.668], [0.31, 8.286, 17.657], [-1.821, 12.034, 17.668], [-0.154, 0.512, 18.516], [-2.322, 4.262, 18.55], [-4.49, 8.012, 18.51], [2.278, 1.926, 19.141], [0.115, 5.664, 19.108], [-2.054, 9.414, 19.125], [0.028, 3.122, 20.003], [-2.141, 6.852, 19.998], [-4.307, 10.603, 19.977], [2.654, 4.639, 20.144], [0.485, 8.373, 20.132], [-1.672, 12.121, 20.15], [0.56, 0.939, 21.251], [-1.588, 4.68, 21.255], [-3.758, 8.421, 21.235], [3.192, 2.464, 21.442], [1.033, 6.195, 21.425], [-1.122, 9.937, 21.412], [0.948, 3.655, 22.292], [-1.211, 7.394, 22.274], [-3.378, 11.132, 22.27], [3.384, 5.06, 22.849], [1.222, 8.797, 22.833], [-0.947, 12.539, 22.843], [0.739, 1.056, 23.743], [-1.404, 4.776, 23.746], [-3.571, 8.526, 23.723], [2.978, 2.329, 23.921], [0.822, 6.08, 23.912], [-1.339, 9.815, 23.885], [0.223, 3.235, 25.036], [-1.956, 6.966, 24.992], [-4.124, 10.701, 24.993], [2.461, 4.529, 25.087], [0.289, 8.27, 25.084], [-1.873, 11.99, 25.096], [-0.155, 0.534, 26.073], [-2.306, 4.262, 26.071], [-4.444, 8.02, 26.055], [2.262, 1.891, 26.63], [0.079, 5.67, 26.618], [-2.025, 9.426, 26.576]]}}], "notes_on_the_results": {"notes": ["at electron barriers under 0.37 eV the Fermi level is inside r²SCAN's own conduction band, whose electrons may hold the barrier up", "the search could add or remove atoms at the chemical potentials given, as if from a reservoir, and the interface energy includes what that gained; had the two crystals been their only source, with pure elements left over, the same cells would give 1.46 J/m², or less if those elements reacted in turn"]}, "run_times": ["structure search with the learned potential PET-MAD, 2 runs (182 to 234 atoms): 762 to 831 s each on 16 vCPUs (AMD EPYC).", "r²SCAN relaxation in our DFT code, 2 runs (182 to 234 atoms): 163 to 447 s each on 16 vCPUs (AMD EPYC).", "r²SCAN single point in our DFT code (182 atoms): 1,157 s on 16 vCPUs (AMD EPYC).", "r²SCAN single point in our DFT code (234 atoms): 278 s on 60 vCPUs (AMD EPYC)."]}